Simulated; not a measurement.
{"formula": "HfTa2Ir9", "space_group": "P4/mmm", "property": "optical response and colour of a metal", "method": {"name": "r²SCAN", "program": "dft", "known_error": "In our tests on 21 metals, its reflectance near 633 nm missed the measured one by 4 percentage points in the median, but by 19 to 28 in copper, TiN and AuAl₂, and in an earlier test by 38 in VN."}, "notes": ["The spectrum is that of independent particles, without local fields or spin–orbit coupling. The free electrons' damping isn't calculated, but taken as 0.1 eV. The transitions between bands are smeared by 0.1 eV, and their lifetimes, which would smooth peaks and dips, are left out.", "A reflectance is a flat surface's at normal incidence, and the colour is that of its mirror reflection in daylight. They and ε are means over polarisations. The film is free-standing and has that mean ε, and the sunlight is AM1.5G. The sphere is far smaller than the wavelength, and a value for a range is a mean over photon energy. The dip is the lowest clear local minimum from 390 to 750 nm, and its place is only rough.", "The lowest plasmon is taken as the first energy at which ε₁ rises through zero with an ε₂ under 2, or under 5 if that zero is sharp. The strongest peak of energy loss can lie far higher. Over 8 eV ε₁ often grazes zero, so the plasmon can be many eV wide, and another zero could have counted. Its energy hasn't been tested against measurement."], "structure": {"cell": {"a": 3.911, "c": 11.746}, "sites": [["Hf", "1a", 0, 0, 0], ["Ta", "2g", 0, 0, 0.3326], ["Ir", "1c", 0.5, 0.5, 0], ["Ir", "2e", 0, 0.5, 0.5], ["Ir", "2h", 0.5, 0.5, 0.3352], ["Ir", "4i", 0, 0.5, 0.1716]], "relaxed_in": "r²SCAN", "starting_structure": "a guess, made by putting other elements into another crystal's structure, and relaxing or resizing it with learned potentials"}, "values": {"unscreened_plasma_energy_of_free_electrons_eV": 5.14, "least_unscreened_plasma_energy_over_polarisations_eV": 4.84, "polarisation_of_plasmon_and_onset": "none, as they are those of the mean ε", "lowest_plasmon_eV": 14.37, "interband_onset_eV": null, "reflectance_percent": {"450 nm": 57, "550 nm": 53, "633 nm": 50, "650 nm": 49}, "permittivity_at_633_nm": {"ε1": 17, "ε2": 21}, "dip_in_reflectance": {"wavelength_nm": 720, "reflectance_percent": 48}, "interband_ε2": {"0.5 eV": 22, "0.75 eV": 22, "1 eV": 22, "1.25 eV": 40, "1.5 eV": 25, "2 eV": 21, "3 eV": 33, "5 eV": 14}, "colour_CIELAB": {"L*": 78, "a*": -2, "b*": -4, "C*": 5}, "sunlight_absorbed_by_an_opaque_piece_percent": 43, "daylight_through_a_10_nm_film_percent": 15, "width_of_hyperbolic_range_eV": 0.0, "absorption_of_a_small_sphere_in_water_um2_per_um3": {"400 to 700 nm": 6.4, "700 to 1350 nm": 4.4}, "mean_interband_ε2_from_800_to_2500_nm": 27}, "ground_state": {"method": "r²SCAN", "program": "dft", "energy_above_hull_meV_per_atom": 0, "magnetic_order": "none"}, "notes_on_the_results": {"notes": ["The free electrons' plasma energy is 5.14 eV (5.3 across c and 4.8 along c). The mean ε₁ first rises through zero at 0.88 eV, but with an ε₂ of 26 that is too damped to count as a plasmon. The lowest zero that is sharp, or has little loss, is the plasmon at 14.37 eV.", "Up to 8 eV, the mean ε₂ of the transitions between bands has local peaks of 40 at 1.2 eV and 35 at 2.9 eV. It is already over 1 at 0.3 eV, the lowest energy that is looked at, so no onset is given. A clear window, in which it stays under 1 just above the plasmon, is looked for only where the plasmon lies under 5 eV.", "Between 0.5 and 5 eV, a small sphere of it in water absorbs with its most prominent peak at 1.60 eV, where its cross-section for each volume is 6.8 μm² per μm³ and ε is 5.4 + 21i for the polarisation that absorbs most. By 5 eV that cross-section has risen further, to 33. The sphere's plasmon needs ε₁ near −3.5 and a small ε₂.", "From 3.45 eV to 3.60 eV, ε₁ is negative for one polarisation and positive for another. But to count as hyperbolic it has to be larger in size than ε₂ in both, and no such range is 0.05 eV wide. Within that stretch it comes nearest at 3.48 eV, where ε is 1.6 + 30i across c and −2.2 + 36i along c."]}, "run_times": {"this_property": ["r²SCAN single point with independent-particle optics (12 atoms, 324 k-points, 162-point k-mesh for the optics, 219 bands, k·p interpolation between the k-points): 2.9 min on 4 vCPUs (AMD EPYC)."]}}